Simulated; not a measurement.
{"formula": "Na2B12I12", "space_group": "P-1", "property": "point defect", "of": {"defect": "B vacancy", "site": ["B", "2i", 0.3144, 0.5179, 0.0366]}, "method": {"name": "r²SCAN+rVV10 supercell at one k-point, searched from several starting structures in PBEsol, corrected for its size, and set against HSE06's band edges", "program": "VASP 6.6.1, with our DFT code for the band edges and the permittivity, and pydefect 0.10.1 for the correction"}, "notes": ["The remaining notes are on the crystal's structure and ground state.", "The gap in r²SCAN+rVV10 is typically 20 to 30% too narrow, by our tests.", "With spin–orbit coupling a gap in r²SCAN+rVV10 is usually too narrow, so it needn't be nearer the real one than the gap without."], "caution": "Some of these results are doubtful; see the notes after them.", "values": {"host_band_gap_eV": 2.7, "stable_charges": [1, 0, -1], "transition_levels": [{"charges": "+1/0", "above_valence_band_eV": 0.6, "below_conduction_band_eV": 2.11}, {"charges": "0/-1", "above_valence_band_eV": 1.34, "below_conduction_band_eV": 1.36}], "formation_energy_with_fermi_level_at_valence_band_top_eV": {"+2": 3.56, "+1": 3.29, "0": 3.89, "-1": 5.23, "-2": 8.12, "-3": 11.45}, "formation_energy_with_fermi_level_in_mid_gap_eV": 3.88, "growth_for_these_energies": {"chemical_potentials_from_elements_at_0_K_eV": {"B": 0.0}, "in_equilibrium_with": ["elemental B", "solid NaI from the Materials Project"]}, "unpaired_electrons": {"+1": 0, "0": 1, "-1": 0}, "capture_of_a_carrier": {"charge_before": 0, "captures": "electron", "zero_phonon_line_eV": 1.36, "relaxation_energy_eV": 0.78, "mean_phonon_energy_meV": 18, "huang_rhys_factor": null, "classical_barrier_to_nonradiative_capture_eV": 0.11, "emission_peak_if_radiative_eV": 0.59, "emission_width_at_300_K_eV": 0.48}}, "structure": {"cell": {"a": 10.026, "b": 10.197, "c": 17.322, "alpha": 72.75, "beta": 70.7, "gamma": 59.59}, "sites": [["Na", "2i", 0.1547, 0.2082, 0.06], ["Na", "2i", 0.378, 0.1985, 0.5897], ["B", "2i", -0.0109, 0.8885, 0.595], ["B", "2i", 0.0353, 0.045, 0.5759], ["B", "2i", 0.0664, 0.81, 0.5009], ["B", "2i", 0.1395, 0.062, 0.4709], ["B", "2i", 0.1597, 0.9172, 0.4244], ["B", "2i", 0.1739, 0.8761, 0.5302], ["B", "2i", 0.3144, 0.5179, 0.0366], ["B", "2i", 0.3574, 0.6701, 1.0313], ["B", "2i", 0.4266, 0.4972, 0.1046], ["B", "2i", 0.3692, 0.6187, 0.9382], ["B", "2i", 0.4829, 0.339, 0.0555], ["B", "2i", 0.4471, 0.4147, 0.9532], ["I", "2i", -0.0241, 0.7406, 0.7133], ["I", "2i", 0.0723, 0.5461, 0.084], ["I", "2i", 0.0785, 0.1061, 0.6726], ["I", "2i", 0.1477, 0.5693, 0.4983], ["I", "2i", 0.1668, 0.8832, 1.0734], ["I", "2i", 0.3317, 0.4942, 0.2363], ["I", "2i", 0.209, 0.7647, 0.8551], ["I", "2i", 0.3192, 0.1432, 0.4302], ["I", "2i", 0.3639, 0.8115, 0.3274], ["I", "2i", 0.4621, 0.1324, 0.1259], ["I", "2i", 0.3787, 0.3047, 0.8935], ["I", "2i", 0.3923, 0.7109, 0.5711]], "relaxed_in": "r²SCAN+rVV10", "starting_structure": "a guess, made by putting other elements into another crystal's structure, and relaxing or resizing it with learned potentials"}, "ground_state": {"method": "r²SCAN+rVV10", "program": "our DFT code", "energy_above_hull_meV_per_atom": 0, "magnetic_order": "none"}, "notes_on_the_results": {"notes": ["Charges from +3 to −3 were calculated, in a supercell of 52 atoms whose images lie 10.0 Å apart. There, at one mean-value k-point, away from Γ, VASP relaxed 20 defect structures with PBEsol, and then, with r²SCAN+rVV10, the best at each charge that the defect held. A relaxation stops, often at its first step in the second functional, once it is predicted to gain under 4 meV more in the first or 8 meV in the second, and that gain is counted. One that runs out of steps may have up to 50 meV left. The size correction (after Kumagai and Oba) uses a static permittivity taken as 4.6 to 5.4 by axis. In our DFT code's perturbation theory with r²SCAN a polar vibration is too near zero in frequency to fix the permittivity, and that vibration is taken as real and very soft. Of the twelve sites that B has, only three were calculated.", "Aligned by the mean electrostatic potential, HSE06's valence-band top lies 0.40 eV below r²SCAN+rVV10's, and its conduction-band bottom 0.26 eV above r²SCAN+rVV10's, whose gap is 2.05 eV with the supercell's settings. These values leave out spin–orbit coupling, which narrows the ground state's gap by 0.12 eV. Unless it is said below, a deep level stays put while those edges move, so its depth changes by that edge's shift.", "At a charge of +1, one I atom nearby moves 1.9 Å towards the site, and then has 1 B at 2.24 Å, while one other I atom moves 1.0 Å away from the site, and 3 atoms have between them formed 2 I–I bonds of 2.86 to 3.12 Å. At a charge of 0, with one unpaired electron and 52% of the atoms' spin on one I, one I atom nearby moves 1.0 Å away from the site, and then has 2 Na at 3.15 to 3.61 Å and 3 I at 3.38 to 3.81 Å, while 2 other I atoms move 0.6 to 1.0 Å. At a charge of −1, one Na atom nearby moves 1.2 Å, and then has 4 I at 2.96 to 3.42 Å.", "By these energies the crystal can't form from I₂ at 1000 K and 1 bar (−1.06 eV for I), so the growth that needs the least of that gas is taken, whether or not it is the best.", "At a charge of 0 the defect can capture an electron from the conduction-band bottom, which frees 1.36 eV. The atoms then move, by 15.2 amu^½ Å in mass-weighted distance, and give 0.78 eV to phonons, so the emission peaks at 0.59 eV. Of that relaxation, 0.15 eV is the correction for the cell's size, mostly for the ions' polarisation beyond it. The motion and its forces are only those within the cell. By the forces that set off that motion, the phonons' mean energy is 18 meV, and so the Huang–Rhys factor is 43. That makes the band 0.28 eV wide at half its height in the cold, and 0.48 eV at 300 K. The two states' parabolas cross 0.11 eV up, which is the classical barrier to capture without light. Any error in HSE06's gap passes into these energies. Stiff modes rule the phonons' mean energy, and far softer ones the atoms' motion, so that Huang–Rhys factor can't be trusted. In our tests in GaN, this method's emission peaks were 0.15 to 0.9 eV too low.", "It didn't settle on every site, so a lower one may have been missed.", "At a charge of +2, where it isn't stable, the last carriers may be the band's own, which only so small a cell holds near the defect. The size correction reaches 2.5 eV, so the energy at a charge of −3 is less sure. Only the nearest neighbours are listed, so longer bonds may be left out. HSE06 often makes so wide a gap too narrow, by a few tenths of an eV or, in the widest, by over 2 eV, so levels may lie further from one edge or both than is given, and one just inside the true gap may be missed. The edges' error also passes into the formation energies of charged states, and of those with a shallow or localised carrier.", "The remaining notes are on the crystal's structure and ground state.", "The crystal's relaxation moved far from the starting structure.", "The crystal's strongest bonds, judged by their lengths, formed layers before its relaxation, and now form a three-dimensional network.", "The ground state's band edges weren't searched for again with spin–orbit coupling, so its gap with that may be too wide."], "on_the_method": {"known_error": "This sort of defect wasn't checked systematically, but donors' levels deeper than 0.1 eV were 0.4 eV from measured ones on average, and anion vacancies' 0.6 eV; formation energies were 0.5 eV off for Schottky and Frenkel pairs, nearly all in halides, and a like calculation of neutral oxygen vacancies was 0.8 eV off."}}, "run_times": {"this_property": ["Our DFT code, r²SCAN single point, 2 runs (52 atoms): 28 s (12 k-points) and 50 s (32 k-points) on 16 vCPUs (Intel Xeon).", "Our DFT code, r²SCAN single point with band energies, 3 runs (52 atoms): from 27 s (18 k-points, bands at 4 k-points) to 1.7 min (12 k-points, bands at 52 k-points) on 16 vCPUs (Intel Xeon), summing to 3.0 min.", "Our DFT code, HSE06 single point (52 atoms, 4 k-points): 5.5 min on 32 vCPUs (Intel Xeon).", "Our DFT code, r²SCAN DFPT Γ-point phonons, permittivity and Born charges with their ground state (52 atoms, 12 k-points, further k-points of its own for the field's response): 15 min on 16 vCPUs (Intel Xeon).", "pydefect, finite-size charge corrections, 25 runs: 2 to 3 s each on 4 vCPUs, summing to 55 s.", "Its runs, timed or not, include those on the perfect crystal, and any on an element, but not those behind its hull of competing phases."]}}